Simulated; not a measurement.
{"case": "F as an interstitial at the interface of NiGe(010) on Ge(001)", "method": "The results below are calculated by density functional theory, and not measured. Each follows the name of its functional. The learned potential PET-MAD relaxed 306 starting structures. From its lowest, the roomiest holes, forms found in other regions and displacements of the best, r²SCAN in our DFT code (PAW, 500 eV, Gaussian smearing of 0.1 eV) relaxed 43 to 0.02 eV/Å on a shifted 3×3 k-mesh, and gave the listed sites' values on 5×5. The slab has a dipole correction. Its two ends are held, at the distance that PET-MAD's relaxation or else the clean cell gave, unless r²SCAN's stress across it was over 0.3 GPa and so reset that. HSE06, also in our DFT code, ran on the whole cell at r²SCAN's structures. Its value is its difference from r²SCAN on 2×2, added to r²SCAN's. Taking that on 2×2 with another shift instead moves the energies and shifts that are given by up to 0.06 eV. For 4 of HSE06's sites our DFT code warned that a state with a gap or unpaired electrons might lie lower, which wasn't pursued. Band edges are the bulk crystal's in the same functional, placed in the cell by the potential at its atoms. For the lower density, only each region's lowest site, and any undistorted rival of a distorted one, were relaxed again by r²SCAN in a wider cell, with spin where they had it and values on 3×3. The meshes leave a change of under about 0.03 eV between the densities unresolved. A site has spin only where a moment is given. Nothing has spin–orbit coupling.", "check_against_measurements": "This method failed its check against measurements: r²SCAN missed 14 segregation and partition energies at silicides and germanides by 0.46 eV (root mean square), against 0.28 eV for guessing zero, though nearly all of those rest on one study each and about half weren't at equilibrium. Its shifts at the lowest site missed 22 measured changes in the effective barrier, mostly at unknown densities of dopant, by 0.26 eV, against 0.29 eV for guessing no change, and had the right sign for only 11 of the 15 that were 0.1 eV or more. No measurement tested the segregation energy from the semiconductor's interior, which site is lowest, the barriers themselves, or any value in HSE06 or at the lower density.", "numerical_checks": "In 24 cases at contacts, r²SCAN single points in VASP came within 0.08 eV of our DFT code's for one segregation energy each and any shift, and a finer k-mesh moved those by up to 0.04 eV. A longer search found no lower site for that energy but for a form of Se in Si that only a dense sheet can take. A slab thinner by a fifth moved four dopants' energies at one contact by up to 0.07 eV from the semiconductor's interior and 0.13 eV from the metal's.", "limits": "This is one ordered interface at 0 K, with one dopant atom in each cell. It has no steps, dislocations, vacancies, clusters or second phases, which can dominate a real sample, and nothing tests whether so much of the dopant would dissolve.", "interface": "Calculated figures here are r²SCAN's, unless another method is named. NiGe (MnP type, space group Pnma, with a = 5.31, b = 3.45 and c = 5.80 Å before straining) is laid with its (010) face on Ge(001), and its [0 0 1] direction along the semiconductor's [1 0 0]. The semiconductor has r²SCAN's own lattice, and the contact is strained to fit it, by −2.2% along that direction and +6.9% across it. This orientation was picked because it fits a small cell, and needn't be the one in which a real film grows. The Ge ends in a plane of 4 Ge. The next plane has 2 Ge, and the one over it 4 Ni and 4 Ge. At the interface, 2 Ge lie off the contact's own sites, and are counted with it. The bonds from the semiconductor to the contact, up to 1.2 times the sum of the covalent radii, are 6 Ge–Ni of 2.45 to 2.54 Å and 4 Ge–Ge of 2.48 to 2.53 Å. The slab has 30 Å of the semiconductor under 16 Å of the contact. The contact's far face is held on the strained crystal's sites, and is bare. Hydrogen closes every bond of the semiconductor's far face. The learned potential PET-MAD searched over where each crystal ends and how the two lie, with single atoms of Ni and Ge added or removed, and r²SCAN relaxed 10 of its lowest structures. The lowest of those was taken. Short anneals with that potential then found no lower arrangement of the same atoms. The search may have missed a lower structure, and kept only abrupt ones, so any mixing or further reaction of the two crystals is left out. The structure wasn't compared with a measured one.", "definitions": "The segregation energy is that of the cell with F on the lowest site found at the interface, less that with it on the lowest found in one side's interior, both as an interstitial. It is negative where the dopant prefers the interface, which reaches from about 3.9 Å under the boundary to 4.3 Å over it. The boundary is the height at which Ge, below, meets NiGe. The energies in sites count from that lowest site at the interface. Every cell is neutral and has one dopant, so in an interior too the dopants form a sheet. Its carriers can pass to the other side, 1 to 2 nm away, so that reference isn't a bulk crystal's at a set Fermi level. The shift is the doped cell's barrier for electrons less the clean cell's, from the electrostatic potential at the deep atoms of each side, so that it includes any band bending in the first 1 to 2 nm. The barrier for holes changes by as much the other way. A barrier lies between the Fermi level and a band edge of bulk Ge, and is negative where the Fermi level is in that band. F was also tried in place of Ge or Ni, with DFT only where the potential put that near the lowest. Sites that replace different atoms are compared at the chemical potentials that the crystals Ge and NiGe set.", "warnings": ["HSE06 had a coarse k-mesh here, on which other contacts' shifts were up to about 0.1 eV off.", "Some of these results are doubtful; see the notes after them."], "dopant_density_in_1e14_per_cm2": 1.55, "segregation_energy_eV": {"from the interior of Ge": {"r2SCAN": -0.83, "HSE06": -0.92}, "from the interior of NiGe": {"r2SCAN": -2.07, "HSE06": -2.29}}, "electron_barrier_shift_eV": {"r2SCAN": -0.14, "HSE06": -0.16}, "lowest_site_at_the_interface": {"relaxed_in": "r2SCAN", "place": "the interface", "sort": "as an interstitial", "height_over_the_boundary_A": -0.1, "neighbours": "1 Ge at 1.83 Å and 1 Ni at 2.13 Å", "largest_move_of_another_atom_A": 1.0}, "partition_energy_eV": {"inside NiGe less inside Ge": {"r2SCAN": 1.23, "HSE06": 1.37}}, "barriers_eV": {"r2SCAN": {"clean": {"for electrons": 0.35, "for holes": 0.01}, "doped": {"for electrons": 0.21, "for holes": 0.15}}, "HSE06": {"clean": {"for electrons": 0.64, "for holes": 0.11}, "doped": {"for electrons": 0.48, "for holes": 0.27}}}, "at_a_lower_density_in_r2SCAN": {"dopant_density_in_1e14_per_cm2": 0.78, "segregation_energy_eV": {"from the interior of Ge": -0.7, "from the interior of NiGe": -2.22}, "electron_barrier_shift_eV": -0.06, "neighbours_at_the_interface": "1 Ge at 1.83 Å and 1 Ni at 2.10 Å"}, "over_all_sorts_of_site_in_r2SCAN": {"lowest_sort": {"at the interface": "in place of Ge", "inside Ge": "as an interstitial", "inside NiGe": "in place of Ni"}, "segregation_energy_eV": {"from the interior of Ge": -1.66, "from the interior of NiGe": -2.12}, "electron_barrier_shift_eV": 0.07}, "sites": [{"relaxed_in": "r2SCAN", "place": "the interior of Ge", "sort": "as an interstitial", "height_over_the_boundary_A": -14.6, "neighbours": "10 Ge at 2.43 to 2.87 Å", "counts_as_the_interface": false, "energy_eV": {"r2SCAN": 0.84}, "raises_the_upper_ends_levels_against_the_lowers_by_eV": {"r2SCAN": -0.24}}, {"relaxed_in": "r2SCAN", "place": "the interior of Ge", "sort": "as an interstitial", "height_over_the_boundary_A": -13.1, "neighbours": "10 Ge at 2.42 to 2.88 Å", "counts_as_the_interface": false, "energy_eV": {"r2SCAN": 0.83, "HSE06": 0.92}, "raises_the_upper_ends_levels_against_the_lowers_by_eV": {"r2SCAN": -0.21}}, {"relaxed_in": "r2SCAN", "place": "the interface", "sort": "as an interstitial", "height_over_the_boundary_A": -1.7, "neighbours": "2 Ge at 1.86 to 2.16 Å", "largest_move_of_another_atom_A": 0.6, "counts_as_the_interface": true, "energy_eV": {"r2SCAN": 0.26}, "electron_barrier_shift_eV": {"r2SCAN": -0.08}}, {"relaxed_in": "r2SCAN", "place": "the interface", "sort": "as an interstitial", "height_over_the_boundary_A": -1.4, "neighbours": "2 Ge at 1.95 Å", "largest_move_of_another_atom_A": 0.6, "counts_as_the_interface": true, "energy_eV": {"r2SCAN": 0.22}, "electron_barrier_shift_eV": {"r2SCAN": -0.15}}, {"relaxed_in": "r2SCAN", "place": "the interface", "sort": "as an interstitial", "height_over_the_boundary_A": -1.3, "neighbours": "2 Ge at 1.86 to 2.12 Å", "largest_move_of_another_atom_A": 0.8, "counts_as_the_interface": true, "energy_eV": {"r2SCAN": 0.1, "HSE06": 0.0}, "electron_barrier_shift_eV": {"r2SCAN": -0.18, "HSE06": -0.22}}, {"relaxed_in": "r2SCAN", "place": "the interface", "sort": "as an interstitial", "height_over_the_boundary_A": -0.1, "neighbours": "1 Ge at 1.83 Å and 1 Ni at 2.13 Å", "largest_move_of_another_atom_A": 1.0, "counts_as_the_interface": true, "energy_eV": {"r2SCAN": 0.0, "HSE06": 0.0}, "electron_barrier_shift_eV": {"r2SCAN": -0.14, "HSE06": -0.16}}, {"relaxed_in": "r2SCAN", "place": "the first atomic layer of NiGe", "sort": "in place of Ge", "height_over_the_boundary_A": 0.3, "neighbours": "1 Ge at 1.81 Å", "replaces_atom": 101, "moved_off_that_site_A": 1.1, "counts_as_the_interface": true, "energy_eV": {"r2SCAN": -0.82, "HSE06": -0.8}, "electron_barrier_shift_eV": {"r2SCAN": 0.07, "HSE06": 0.07}}, {"relaxed_in": "r2SCAN", "place": "the interior of NiGe", "sort": "as an interstitial", "height_over_the_boundary_A": 7.5, "neighbours": "1 Ge at 1.84 Å and 2 Ni at 2.01 to 2.14 Å", "largest_move_of_another_atom_A": 0.7, "counts_as_the_interface": false, "energy_eV": {"r2SCAN": 2.11}}, {"relaxed_in": "r2SCAN", "place": "the interior of NiGe", "sort": "as an interstitial", "height_over_the_boundary_A": 7.6, "neighbours": "1 Ge at 1.85 Å and 2 Ni at 2.02 to 2.12 Å", "largest_move_of_another_atom_A": 0.8, "counts_as_the_interface": false, "energy_eV": {"r2SCAN": 2.07, "HSE06": 2.29}}, {"relaxed_in": "r2SCAN", "place": "the interior of NiGe", "sort": "in place of Ni", "height_over_the_boundary_A": 8.4, "neighbours": "3 Ge at 1.97 to 2.30 Å", "replaces_atom": 131, "moved_off_that_site_A": 0.9, "counts_as_the_interface": false, "energy_eV": {"r2SCAN": 1.29}}], "change_in_an_electrons_potential_energy": {"about": "In r²SCAN, with the dopant on that lowest site: the median over the other atoms in slices of 4 Å, against the deep atoms of Ge.", "height_over_the_boundary_A": [-29, -26, -22, -17, -14, -10, -6, -2, 2, 6, 10, 14, 17], "eV": [0.0, 0.0, 0.0, 0.0, 0.0, -0.01, -0.02, -0.01, 0.16, 0.14, 0.14, 0.14, 0.13]}, "structures": {"about": "Cartesian positions in Å, both relaxed in r²SCAN. The doped one has the lowest site at the interface, and began from PET-MAD's relaxed structure. Atoms count from 1.", "cell": [[8.0261, 0.0, 0.0], [0.0, 8.0261, 0.0], [0.0, 0.0, 61.1142]], "boundary_z": 37.95, "held_atoms": [1, 2, 8, 9, 15, 16, 22, 23, 29, 30, 31, 32, 33, 34, 35, 36, 144, 145, 148, 149, 151, 152, 153, 154, 168, 169, 172, 173, 175, 176, 177, 178], "clean": ["Ge 3.985 5.715 7.808", "Ge 5.991 2.055 9.137", "Ge 5.990 4.057 10.553", "Ge 7.996 8.018 11.969", "Ge 7.996 1.998 13.388", "Ge 1.976 6.015 14.808", "Ge 1.975 8.021 16.228", "Ge 3.984 1.701 7.810", "Ge 5.990 6.068 9.138", "Ge 5.990 0.044 10.553", "Ge 7.996 4.005 11.969", "Ge 7.996 6.011 13.388", "Ge 1.976 2.002 14.808", "Ge 1.975 4.008 16.229", "Ge 7.997 5.714 7.810", "Ge 1.977 2.055 9.137", "Ge 1.977 4.057 10.553", "Ge 3.983 8.018 11.969", "Ge 3.983 1.998 13.388", "Ge 5.989 6.015 14.808", "Ge 5.988 8.021 16.229", "Ge 7.997 1.702 7.808", "Ge 1.979 6.068 9.137", "Ge 1.977 0.044 10.552", "Ge 3.983 4.005 11.969", "Ge 3.983 6.011 13.388", "Ge 5.989 2.002 14.808", "Ge 5.988 4.008 16.228", "H 3.984 4.208 7.546", "H 3.985 6.365 6.424", "H 3.985 2.345 6.423", "H 3.983 0.193 7.555", "H 7.997 6.357 6.423", "H 7.998 4.206 7.557", "H 7.997 2.353 6.425", "H 7.997 0.195 7.545", "Ge 3.982 4.007 17.649", "Ge 3.981 6.013 19.071", "Ge 5.987 1.998 20.492", "Ge 5.987 4.005 21.912", "Ge 7.994 8.017 23.334", "Ge 7.992 1.996 24.757", "Ge 1.972 6.005 26.178", "Ge 1.973 8.015 27.591", "Ge 3.988 4.002 29.017", "Ge 3.981 8.020 17.650", "Ge 3.981 2.000 19.071", "Ge 5.987 6.012 20.492", "Ge 5.986 8.018 21.915", "Ge 7.991 4.004 23.335", "Ge 7.992 6.010 24.756", "Ge 1.973 2.000 26.177", "Ge 1.970 4.002 27.607", "Ge 3.969 8.012 29.023", "Ge 7.994 4.007 17.650", "Ge 7.994 6.013 19.071", "Ge 1.974 1.999 20.492", "Ge 1.973 4.005 21.915", "Ge 3.978 8.017 23.335", "Ge 3.979 1.997 24.756", "Ge 5.986 6.013 26.178", "Ge 5.983 8.015 27.607", "Ge 7.982 3.999 29.023", "Ge 7.995 8.020 17.649", "Ge 7.994 2.000 19.071", "Ge 1.974 6.011 20.492", "Ge 1.974 8.018 21.912", "Ge 3.981 4.004 23.334", "Ge 3.979 6.009 24.757", "Ge 5.985 1.992 26.178", "Ge 5.986 4.002 27.591", "Ge 8.001 8.015 29.017", "Ge 3.977 6.003 30.444", "Ge 5.981 1.965 31.864", "Ge 5.987 4.000 33.226", "Ge 0.027 -0.008 34.689", "Ge 7.961 1.966 36.166", "Ge 1.948 5.581 37.628", "Ge 3.978 1.997 30.438", "Ge 5.988 6.033 31.862", "Ge 5.971 8.010 33.342", "Ge 7.919 3.984 34.728", "Ge 8.013 6.022 36.116", "Ge 2.004 2.338 37.580", "Ni 1.621 3.924 39.402", "Ni 3.011 1.467 39.757", "Ge 3.442 7.171 39.843", "Ge 3.871 3.699 39.835", "Ni 1.663 7.897 41.412", "Ni 1.603 3.942 43.043", "Ni 3.154 1.412 42.972", "Ni 3.164 5.394 41.358", "Ge 0.844 5.525 41.235", "Ge 3.316 7.098 43.036", "Ge 3.941 3.741 43.020", "Ge 1.482 2.252 41.350", "Ni 1.658 7.904 44.644", "Ni 3.160 5.394 44.689", "Ge 0.808 5.582 44.674", "Ge 1.494 2.205 44.670", "Ge 5.664 3.999 38.279", "Ge 7.990 1.990 30.444", "Ge 1.968 5.978 31.864", "Ge 1.974 8.013 33.226", "Ge 4.040 4.005 34.689", "Ge 3.948 5.979 36.166", "Ge 5.961 1.568 37.628", "Ge 7.991 6.010 30.438", "Ge 1.975 2.020 31.862", "Ge 1.958 3.997 33.342", "Ge 3.906 7.997 34.728", "Ge 4.000 2.009 36.116", "Ge 6.017 6.352 37.580", "Ni 5.634 7.937 39.402", "Ni 7.024 5.480 39.757", "Ge 7.455 3.158 39.843", "Ge 7.885 7.712 39.835", "Ni 5.676 3.884 41.412", "Ni 5.616 7.955 43.043", "Ni 7.167 5.425 42.972", "Ni 7.177 1.381 41.358", "Ge 4.857 1.512 41.235", "Ge 7.329 3.085 43.036", "Ge 7.954 7.754 43.020", "Ge 5.495 6.265 41.350", "Ni 5.671 3.891 44.644", "Ni 7.173 1.381 44.689", "Ge 4.821 1.569 44.674", "Ge 5.507 6.218 44.670", "Ge 1.651 8.012 38.279", "Ni 5.644 7.931 46.319", "Ni 7.140 5.427 46.346", "Ge 7.312 3.100 46.333", "Ge 7.992 7.752 46.331", "Ni 5.672 3.890 48.016", "Ni 5.629 7.937 49.647", "Ni 7.141 5.429 49.650", "Ni 7.174 1.380 47.969", "Ge 4.839 1.558 47.992", "Ge 7.332 3.082 49.636", "Ge 7.960 7.753 49.637", "Ge 5.490 6.231 47.989", "Ni 5.668 3.887 51.264", "Ni 5.629 7.942 52.956", "Ni 7.132 5.433 52.956", "Ni 7.174 1.377 51.282", "Ge 4.840 1.564 51.323", "Ge 7.310 3.095 52.956", "Ge 7.966 7.765 52.956", "Ge 5.484 6.222 51.320", "Ni 5.661 3.897 54.614", "Ni 7.165 1.387 54.614", "Ge 4.827 1.565 54.614", "Ge 5.484 6.234 54.614", "Ni 1.631 3.918 46.319", "Ni 3.127 1.414 46.346", "Ge 3.299 7.114 46.333", "Ge 3.979 3.739 46.331", "Ni 1.659 7.903 48.016", "Ni 1.616 3.924 49.647", "Ni 3.128 1.416 49.650", "Ni 3.161 5.393 47.969", "Ge 0.826 5.571 47.992", "Ge 3.319 7.095 49.636", "Ge 3.947 3.740 49.637", "Ge 1.477 2.218 47.989", "Ni 1.655 7.900 51.264", "Ni 1.616 3.929 52.956", "Ni 3.119 1.419 52.956", "Ni 3.161 5.390 51.282", "Ge 0.827 5.577 51.323", "Ge 3.296 7.108 52.956", "Ge 3.953 3.752 52.956", "Ge 1.471 2.209 51.320", "Ni 1.648 7.910 54.614", "Ni 3.151 5.400 54.614", "Ge 0.814 5.578 54.614", "Ge 1.470 2.221 54.614"], "doped": ["Ge 3.985 5.715 7.543", "Ge 5.991 2.055 8.873", "Ge 5.990 4.060 10.289", "Ge 7.996 8.036 11.707", "Ge 7.995 2.019 13.127", "Ge 1.976 6.047 14.547", "Ge 1.975 8.056 15.970", "Ge 3.984 1.701 7.545", "Ge 5.990 6.068 8.873", "Ge 5.990 0.047 10.289", "Ge 7.996 4.023 11.707", "Ge 7.995 6.033 13.127", "Ge 1.975 2.034 14.548", "Ge 1.975 4.044 15.969", "Ge 7.998 5.714 7.546", "Ge 1.977 2.055 8.873", "Ge 1.977 4.060 10.289", "Ge 3.983 8.036 11.707", "Ge 3.982 2.019 13.127", "Ge 5.988 6.047 14.548", "Ge 5.988 8.057 15.971", "Ge 7.997 1.702 7.543", "Ge 1.979 6.068 8.873", "Ge 1.977 0.047 10.289", "Ge 3.983 4.022 11.707", "Ge 3.982 6.033 13.126", "Ge 5.989 2.034 14.549", "Ge 5.988 4.044 15.970", "H 3.984 4.208 7.281", "H 3.985 6.365 6.160", "H 3.985 2.345 6.159", "H 3.983 0.193 7.291", "H 7.997 6.357 6.159", "H 7.998 4.206 7.293", "H 7.997 2.353 6.160", "H 7.998 0.195 7.280", "Ge 3.981 4.054 17.391", "Ge 3.980 6.062 18.815", "Ge 5.986 2.060 20.233", "Ge 5.985 4.067 21.658", "Ge 7.990 8.095 23.078", "Ge 7.989 2.073 24.509", "Ge 1.970 6.100 25.910", "Ge 1.969 8.097 27.344", "Ge 3.972 4.118 28.760", "Ge 3.980 8.066 17.392", "Ge 3.979 2.051 18.813", "Ge 5.986 6.072 20.237", "Ge 5.985 8.085 21.655", "Ge 7.989 4.076 23.083", "Ge 7.986 6.091 24.498", "Ge 1.971 2.084 25.931", "Ge 1.969 4.107 27.337", "Ge 3.962 8.105 28.782", "Ge 7.994 4.054 17.391", "Ge 7.993 6.062 18.815", "Ge 1.973 2.060 20.236", "Ge 1.972 4.068 21.662", "Ge 3.980 8.094 23.078", "Ge 3.978 2.073 24.508", "Ge 5.984 6.102 25.927", "Ge 5.981 8.102 27.366", "Ge 7.992 4.112 28.761", "Ge 7.994 8.066 17.392", "Ge 7.994 2.050 18.813", "Ge 1.973 6.071 20.238", "Ge 1.972 8.083 21.658", "Ge 3.981 4.076 23.083", "Ge 3.981 6.090 24.498", "Ge 5.983 2.079 25.935", "Ge 5.982 4.097 27.345", "Ge 8.000 8.105 28.779", "Ge 3.973 6.103 30.220", "Ge 5.977 2.119 31.537", "Ge 5.979 4.070 33.009", "Ge -0.041 0.213 34.420", "Ge 7.959 2.086 36.063", "Ge 1.973 6.272 36.741", "Ge 3.951 2.114 30.168", "Ge 5.986 6.128 31.647", "Ge 5.977 8.201 33.002", "Ge 7.910 4.056 34.524", "Ge 7.804 6.197 35.741", "Ge 2.013 2.223 37.533", "Ni 1.648 3.673 39.615", "Ni 3.077 1.407 39.728", "Ge 3.468 7.110 39.792", "Ge 3.935 3.679 39.819", "Ni 1.659 7.837 41.475", "Ni 1.602 3.904 43.012", "Ni 3.171 1.380 42.986", "Ni 3.137 5.364 41.308", "Ge 0.809 5.477 41.192", "Ge 3.323 7.047 43.022", "Ge 3.937 3.716 43.005", "Ge 1.501 2.145 41.377", "Ni 1.653 7.877 44.615", "Ni 3.160 5.360 44.685", "Ge 0.811 5.542 44.658", "Ge 1.490 2.187 44.661", "Ge 5.655 4.034 38.175", "Ge 8.008 2.107 30.172", "Ge 1.963 6.087 31.651", "Ge 1.965 8.131 33.013", "Ge 4.033 4.047 34.495", "Ge 4.180 6.148 35.784", "Ge 5.963 1.609 37.528", "Ge 7.988 6.102 30.212", "Ge 1.969 2.129 31.629", "Ge 1.953 4.100 33.131", "Ge 3.975 8.187 34.427", "Ge 4.006 2.076 36.003", "Ge 6.024 6.411 37.505", "Ni 5.639 7.965 39.321", "Ni 6.963 5.467 39.713", "Ge 7.421 3.141 39.796", "Ge 7.891 7.639 39.818", "Ni 5.687 3.850 41.413", "Ni 5.608 7.928 43.024", "Ni 7.167 5.385 42.964", "Ni 7.192 1.339 41.303", "Ge 4.871 1.472 41.225", "Ge 7.338 3.030 43.014", "Ge 7.925 7.724 43.027", "Ge 5.483 6.236 41.343", "Ni 5.677 3.864 44.617", "Ni 7.171 1.351 44.707", "Ge 4.834 1.538 44.676", "Ge 5.505 6.197 44.667", "Ge 1.672 8.008 38.327", "Ni 5.644 7.902 46.339", "Ni 7.141 5.406 46.336", "Ge 7.309 3.085 46.327", "Ge 7.998 7.723 46.325", "Ni 5.672 3.870 48.017", "Ni 5.631 7.925 49.630", "Ni 7.145 5.415 49.660", "Ni 7.176 1.363 47.960", "Ge 4.831 1.545 47.984", "Ge 7.335 3.067 49.631", "Ge 7.964 7.744 49.634", "Ge 5.493 6.203 47.993", "Ni 5.669 3.880 51.260", "Ni 5.629 7.942 52.956", "Ni 7.132 5.433 52.956", "Ni 7.174 1.370 51.278", "Ge 4.842 1.554 51.318", "Ge 7.310 3.095 52.956", "Ge 7.966 7.765 52.956", "Ge 5.484 6.220 51.318", "Ni 5.661 3.897 54.614", "Ni 7.165 1.387 54.614", "Ge 4.827 1.565 54.614", "Ge 5.484 6.234 54.614", "Ni 1.632 3.895 46.322", "Ni 3.126 1.392 46.324", "Ge 3.295 7.092 46.317", "Ge 3.987 3.717 46.320", "Ni 1.663 7.885 48.007", "Ni 1.616 3.914 49.634", "Ni 3.129 1.402 49.652", "Ni 3.161 5.376 47.958", "Ge 0.823 5.558 47.987", "Ge 3.318 7.080 49.630", "Ge 3.945 3.730 49.637", "Ge 1.483 2.196 47.985", "Ni 1.657 7.895 51.266", "Ni 1.616 3.929 52.956", "Ni 3.119 1.420 52.956", "Ni 3.162 5.384 51.283", "Ge 0.832 5.569 51.323", "Ge 3.297 7.108 52.956", "Ge 3.953 3.752 52.956", "Ge 1.472 2.207 51.319", "Ni 1.648 7.910 54.614", "Ni 3.152 5.400 54.614", "Ge 0.814 5.578 54.614", "Ge 1.471 2.221 54.614", "F 1.776 4.810 37.817"]}, "notes_on_the_results": {"warnings": ["At the interface r²SCAN puts F 0.82 eV lower in place of Ge, so the main values aren't those of its lowest site.", "In r²SCAN the Fermi level of the clean cell lies at or past a band edge of Ge. Carriers then limit the shift, which depends on the method's gap and the slab's thickness.", "Inside NiGe, r²SCAN puts F 0.77 eV lower in place of Ni, so the main value from there isn't counted from its lowest site.", "In r²SCAN the segregation energy from NiGe changes by −0.15 eV at the lower density, so the main value isn't a lone dopant's."]}, "run_times": ["r²SCAN relaxation in our DFT code, 55 runs (178 to 179 atoms): 406 to 1,694 s each on 16 vCPUs (AMD EPYC).", "search of the dopant's sites with the learned potential PET-MAD (178 atoms): 1,161 s on 16 vCPUs (AMD EPYC).", "r²SCAN single point in our DFT code, 14 runs (2 to 179 atoms): 5 to 239 s each on 16 vCPUs (AMD EPYC).", "run in our DFT code that needed a larger machine, 4 runs (179 atoms): 813 to 1,549 s each on 32 vCPUs (AMD EPYC).", "r²SCAN relaxation in our DFT code, 4 runs (179 atoms): 642 to 1,665 s each on 60 vCPUs (Intel Xeon).", "r²SCAN single point in our DFT code, 12 runs (178 to 179 atoms): 260 to 691 s each on 32 vCPUs (AMD EPYC).", "HSE06 single point in our DFT code, 12 runs (178 to 179 atoms): 384 to 538 s each on 32 vCPUs (AMD EPYC, Intel Xeon).", "HSE06 single point in our DFT code (2 atoms): 7 s on 16 vCPUs (AMD EPYC).", "r²SCAN relaxation in our DFT code, 5 runs (356 to 357 atoms): 485 to 1,307 s each on 32 vCPUs (AMD EPYC).", "r²SCAN single point in our DFT code, 4 runs (356 to 357 atoms): 541 to 1,295 s each on 60 vCPUs (Intel Xeon).", "r²SCAN band edges of a bulk crystal in our DFT code, 2 runs (2 atoms): 6 to 7 s each on 16 vCPUs (AMD EPYC).", "HSE06 band edges of a bulk crystal in our DFT code (2 atoms): 9 s on 16 vCPUs (AMD EPYC)."]}